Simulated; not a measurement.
{"film": "amorphous ZrSiO₄", "guest": "Cr", "method": "Plane-wave PAW DFT in our DFT code, at Γ, in fixed periodic cells with one added atom of the guest. Many starts were proposed by a learned potential, and r²SCAN found every structure here, with a cutoff of 330 eV, coarse grids and a held total spin. Energies are single points at those structures, with a free spin and the program's search for lower electronic states, in r²SCAN, r²SCAN+rVV10 and PBEsol at 570 eV, and in HSE06 and DD-PBE0 at 510 eV. (The cutoffs are smooth, and the program's warnings quote their upper ends, 10% higher.) Another method may prefer another site, spin or path than r²SCAN's. DD-PBE0 is PBE0 with 1/ε∞ of exact exchange, here 0.3. A full shell with a wide gap was tested for a magnetic state only in r²SCAN. There is no spin–orbit coupling, and no thermal or zero-point term. A cell's highest filled and lowest empty Kohn–Sham levels are given where they lie at the guest, shifted for its images, which can put them outside the gap.", "cells": "The film is modelled by 6 periodic cells, with no surface, which were chosen from 8 for a low energy, a wide gap and few dangling bonds. First the learned potential PET-MAD-S 1.6 quenched them from the melt at a median rate of about 70 K/ps, with springs to keep hot anions from pairing. r²SCAN, in an earlier build of our DFT code, then aged each by keeping whichever of over 100 local disturbances lowered it, and r²SCAN+rVV10 relaxed it to zero stress. This record uses 2 of them.", "check_against_measurements": "We found no measured energy of solution or charge level to check these against. Ten ions' bonds in silica, two silicate glasses and As₂Se₃ were a mean of 3.7% from those in X-ray absorption, and mostly too long, which missed our mark of 3%. The measured ions have compensating charges nearby, which these lack, and six are in a glass of another composition.", "known_errors": "Cells scatter by a median 0.14 eV, and in 10 trials another seed's first search moved the stablest energy by a mean of 0.15 eV (each about 6% of a typical one), and at worst by 0.65 eV. In cells four times as large, 9 energies at charge +1 moved by a mean of 0.02 eV (about 1%), 16 at +2 by 0.10 eV (2%), and 10 at higher charges by 0.25 eV (5%), and at worst by 0.53 eV. About a tenth of charged sites have a potential that is centred away from the guest, and can be further off. VASP's r²SCAN, at the same structures, differed from 21 energies of solution by a mean of 0.04 eV (1.5%). A search twice as hard found a site over 0.1 eV lower for 16 of 81 charges, and ended that much higher for 3. Real films have rarer and deeper sites, and other defects, than a few small cells do, and their density may differ.", "film_alone": {"atoms_in_a_cell": {"O": 72, "Si": 18, "Zr": 18}, "density_g_per_cm3": 3.84, "r²SCAN_permittivity_at_Γ_as_a_median_of_three_cells": {"static": 10.43, "optical": 3.29}, "gap_at_Γ_eV": {"r²SCAN": 4.34, "r²SCAN+rVV10": 4.32, "PBEsol": 3.81, "HSE06": 5.51, "DD-PBE0": 6.78}}, "definitions": "An energy of solution is that of moving one atom from its own crystal (antiferromagnetic bcc Cr, relaxed in each semilocal method on a dense mesh), or from the vacuum, to the lowest site found in a cell. Any electrons go to or from the middle of that method's gap. A real contact sets another Fermi level, and each eV higher adds the charge × 1 eV, so a negative energy needn't mean that the metal dissolves. A charge is the whole cell's, and needn't be the guest's oxidation state. Its images are corrected by Kumagai and Oba's scheme. Charges from 0 to +4 were tried. A learned potential relaxed over 100 starts in a cell, in its voids and its bonds, and at each charge r²SCAN relaxed the lowest few and some others. In cell 1 r²SCAN also started from low sites found there for Ta, Mo and W. In cell 2 r²SCAN also started from low sites found there for Au and Ti. The guest replaces no atom, so a slow reaction with the film could end lower. A charge has values only if r²SCAN leaves no loose electron, hole or spin in the film in at least half of the cells, though the film's own bonds may take up or give a pair of electrons. A level under 0 or over the gap lies in a band. Two of the film's atoms count as bonded up to 0.33 Å over their covalent radii's sum, unless both are Si, Ge, B or P and they share two or more N, O or C neighbours. A bond is listed as broken or made only if their distance also changes by over 0.5 Å, and a metal's contacts with metals, Si or Ge aren't listed.", "stablest_charge_at_mid-gap": {"r²SCAN": "+2", "r²SCAN+rVV10": "+2", "PBEsol": "+3", "HSE06": "+2", "DD-PBE0": "+2"}, "its_mean_energy_of_solution_eV": {"from_its_crystal": {"r²SCAN": -1.17, "r²SCAN+rVV10": -1.25, "PBEsol": -0.25}, "from_the_free_atom": {"r²SCAN": -4.65, "r²SCAN+rVV10": -5.0, "PBEsol": -5.0, "HSE06": -4.75, "DD-PBE0": -4.95}}, "references'_moments_μB": {"the_free_atom": 6.0, "an_atom_of_its_crystal": {"r²SCAN": 2.4, "r²SCAN+rVV10": 2.4, "PBEsol": 0.0}}, "mean_charge_levels_over_the_valence_edge_eV": {"r²SCAN": {"+4/+3": 1.21, "+3/+2": 2.11, "+2/+1": 3.31}, "r²SCAN+rVV10": {"+4/+3": 1.2, "+3/+2": 2.12, "+2/+1": 3.3}, "PBEsol": {"+4/+3": 1.4, "+3/+2": 2.05, "+2/+1": 2.94}, "HSE06": {"+4/+3": 1.69, "+3/+2": 2.62, "+2/+1": 4.26}, "DD-PBE0": {"+4/+3": 2.25, "+3/+2": 3.24, "+2/+1": 5.03}}, "methods_agree_on": {"the_stablest_charge": false, "the_sign_from_its_crystal": true, "the_sign_from_the_free_atom": true}, "by_charge": {"+1": {"mean_from_its_crystal_eV": {"r²SCAN": -0.03, "r²SCAN+rVV10": -0.11, "PBEsol": 0.92}, "mean_from_the_free_atom_eV": {"r²SCAN": -3.51, "r²SCAN+rVV10": -3.86, "PBEsol": -3.82, "HSE06": -3.25, "DD-PBE0": -3.31}, "r²SCAN_lowest_sites": {"cell 1": {"from_its_crystal_eV": 0.0, "charge_correction_in_that_eV": 0.09, "film's_bonds_changed": {"broken": {"Zr–O": 11}, "made": {"Zr–O": 9}}, "neighbours_Å": "O 1.90, O 1.99, O 2.00, O 2.08, O 2.64", "guest's_Bader_charge_e": 1.32, "cell's_moment_μB": 3.0, "guest's_Hirshfeld_moment_μB": 3.07, "atoms_within_3.6_Å_of_the_guest_xyz": "O 0.64 -1.24 -1.29; O -1.24 -1.38 0.72; O 0.39 1.79 -0.81; O -0.72 1.15 1.58; O 2.21 -0.24 1.43; Zr -1.48 2.39 -0.05; Zr -2.86 -0.68 -0.31; Si 1.56 -1.35 2.35; O 0.72 -2.59 1.71; Si -0.90 -2.75 1.50; Si -0.35 0.97 3.13; Si 0.66 -2.54 -2.17; O 0.45 -0.52 3.38; O -2.90 1.34 -1.34"}, "cell 2": {"from_its_crystal_eV": -0.05, "charge_correction_in_that_eV": 0.18, "film's_bonds_changed": "none", "neighbours_Å": "O 1.97, O 2.03, O 2.54", "guest's_Bader_charge_e": 0.98, "cell's_moment_μB": 5.0, "guest's_Hirshfeld_moment_μB": 4.42, "highest_filled_level": {"over_the_film's_valence_edge_eV": 2.84, "share_on_the_guest": 0.76}, "atoms_within_3.6_Å_of_the_guest_xyz": "O 0.58 1.10 1.53; O -0.08 -0.67 -1.92; O -1.26 -0.92 2.01; Si 0.99 0.32 -2.70; O 2.36 0.45 -1.94; Zr -0.98 0.91 2.89; O 1.93 2.71 -0.45; O -1.74 2.53 1.51"}}}, "+2": {"mean_from_its_crystal_eV": {"r²SCAN": -1.17, "r²SCAN+rVV10": -1.25, "PBEsol": -0.11}, "mean_from_the_free_atom_eV": {"r²SCAN": -4.65, "r²SCAN+rVV10": -5.0, "PBEsol": -4.86, "HSE06": -4.75, "DD-PBE0": -4.95}, "r²SCAN_lowest_sites": {"cell 1": {"from_its_crystal_eV": -1.39, "charge_correction_in_that_eV": 0.53, "film's_bonds_changed": {"broken": {"Zr–O": 1}, "made": {"Zr–O": 3}}, "neighbours_Å": "O 1.94, O 2.03, O 2.09, O 2.09, O 2.38", "guest's_Bader_charge_e": 1.46, "cell's_moment_μB": 4.0, "guest's_Hirshfeld_moment_μB": 3.59, "highest_filled_level": {"over_the_film's_valence_edge_eV": 1.99, "share_on_the_guest": 0.81}, "atoms_within_3.6_Å_of_the_guest_xyz": "O 0.74 1.02 1.48; O 1.76 0.53 -0.87; O -1.85 -0.16 0.95; O -0.22 -0.61 -1.99; O 0.01 -2.21 0.88; Si 1.28 -0.04 -2.33; Zr -1.05 1.61 2.47; Zr 2.63 1.56 0.96; O -1.21 2.91 0.71; Si -3.23 -0.44 0.02; O -2.79 -1.53 -1.12; Si 0.81 -3.33 0.05; Zr -1.52 -2.09 2.28; O 2.16 -2.67 -0.50; Zr -1.40 -2.30 -2.30"}, "cell 2": {"from_its_crystal_eV": -0.94, "charge_correction_in_that_eV": 0.66, "film's_bonds_changed": "none", "neighbours_Å": "O 1.90, O 1.96, O 2.04, O 2.44", "guest's_Bader_charge_e": 1.47, "cell's_moment_μB": 4.0, "guest's_Hirshfeld_moment_μB": 3.64, "highest_filled_level": {"over_the_film's_valence_edge_eV": 1.02, "share_on_the_guest": 0.81}, "lowest_empty_level": {"over_the_film's_valence_edge_eV": 3.32, "share_on_the_guest": 0.61}, "atoms_within_3.6_Å_of_the_guest_xyz": "O -0.40 0.27 1.83; O 0.92 1.73 -0.05; O 1.20 -0.24 -1.63; O -1.04 -1.46 -1.66; Si -0.06 -0.52 -2.58; O 2.51 -0.06 1.17; Zr 2.81 0.82 -0.76; Si 0.93 2.99 0.94; O -0.84 0.74 -3.16; Zr 1.14 0.50 3.16"}}}, "+3": {"mean_from_its_crystal_eV": {"r²SCAN": -1.1, "r²SCAN+rVV10": -1.21, "PBEsol": -0.25}, "mean_from_the_free_atom_eV": {"r²SCAN": -4.59, "r²SCAN+rVV10": -4.95, "PBEsol": -5.0, "HSE06": -4.62, "DD-PBE0": -4.8}, "r²SCAN_lowest_sites": {"cell 1": {"from_its_crystal_eV": -2.04, "charge_correction_in_that_eV": 0.91, "film's_bonds_changed": {"broken": {"Zr–O": 10}, "made": {"Zr–O": 9, "Si–O": 1}}, "neighbours_Å": "O 1.82, O 1.83, O 1.90, O 2.04, O 2.26", "guest's_Bader_charge_e": 1.89, "cell's_moment_μB": 3.0, "guest's_Hirshfeld_moment_μB": 2.66, "highest_filled_level": {"over_the_film's_valence_edge_eV": 0.87, "share_on_the_guest": 0.64}, "lowest_empty_level": {"over_the_film's_valence_edge_eV": 3.08, "share_on_the_guest": 0.68}, "atoms_within_3.6_Å_of_the_guest_xyz": "O -0.94 -0.57 1.45; O 0.21 -1.60 -0.87; O 1.73 -0.32 0.71; O -1.67 0.68 -0.96; O 0.42 2.05 -0.86; Si -0.70 1.60 -2.01; O 0.00 0.51 -2.98; Si -0.85 -2.72 -1.20; Si 2.17 -1.63 1.64; Si -1.41 -0.09 2.88; Si -3.30 0.38 -1.04; O -2.00 -2.87 -0.11"}, "cell 2": {"from_its_crystal_eV": -0.17, "charge_correction_in_that_eV": 1.29, "film's_bonds_changed": {"broken": {"Zr–O": 2}, "made": {"Zr–O": 2, "Si–O": 1}}, "neighbours_Å": "O 1.95, O 1.96, O 1.99, O 2.01, O 2.04, O 2.10", "guest's_Bader_charge_e": 1.82, "cell's_moment_μB": 3.0, "guest's_Hirshfeld_moment_μB": 2.69, "highest_filled_level": {"over_the_film's_valence_edge_eV": -0.26, "share_on_the_guest": 0.67}, "atoms_within_3.6_Å_of_the_guest_xyz": "O 0.24 1.78 -0.77; O 1.93 0.19 0.24; O 0.37 -0.58 -1.87; O -1.86 0.29 -0.69; O 0.11 0.71 1.91; O -1.12 -1.67 0.63; Si -2.45 -1.16 -0.23; Zr -0.97 1.13 -2.48; Zr 0.40 2.71 1.31; Si 1.09 -2.05 -2.06; O 2.11 -2.16 -0.77; Zr 2.08 0.00 2.42; Zr 2.43 1.74 -1.24; Si 3.30 -1.08 -0.30"}}}, "+4": {"mean_from_its_crystal_eV": {"r²SCAN": -0.14, "r²SCAN+rVV10": -0.24, "PBEsol": 0.26}, "mean_from_the_free_atom_eV": {"r²SCAN": -3.63, "r²SCAN+rVV10": -3.99, "PBEsol": -4.49, "HSE06": -3.56, "DD-PBE0": -3.66}, "r²SCAN_lowest_sites": {"cell 1": {"from_its_crystal_eV": -1.02, "charge_correction_in_that_eV": 1.73, "film's_bonds_changed": {"broken": {"Zr–O": 11}, "made": {"Zr–O": 9, "Si–O": 1}}, "neighbours_Å": "O 1.74, O 1.75, O 1.84, O 1.87, O 2.07", "guest's_Bader_charge_e": 2.1, "cell's_moment_μB": 2.0, "guest's_Hirshfeld_moment_μB": 1.83, "highest_filled_level": {"over_the_film's_valence_edge_eV": -0.53, "share_on_the_guest": 0.55}, "lowest_empty_level": {"over_the_film's_valence_edge_eV": 1.42, "share_on_the_guest": 0.62}, "atoms_within_3.6_Å_of_the_guest_xyz": "O -0.92 -0.29 1.45; O 0.24 -1.52 -0.85; O 0.37 1.56 -0.90; O 1.70 -0.24 0.75; O -1.75 0.46 -1.01; Si -0.81 1.34 -2.10; Si -0.86 -2.66 -1.19; Si 2.17 -1.57 1.67; O -0.19 0.34 -3.19; Si -1.38 0.03 2.95; O -1.96 -2.70 -0.05; Si -3.41 0.35 -1.00"}, "cell 2": {"from_its_crystal_eV": 0.74, "charge_correction_in_that_eV": 1.57, "film's_bonds_changed": {"broken": {"Zr–O": 1, "Si–O": 2}, "made": {"Si–O": 2, "Zr–O": 2}}, "neighbours_Å": "O 1.67, O 1.82, O 1.85, O 1.91, O 2.12", "guest's_Bader_charge_e": 2.01, "cell's_moment_μB": 2.0, "guest's_Hirshfeld_moment_μB": 1.83, "highest_filled_level": {"over_the_film's_valence_edge_eV": -0.51, "share_on_the_guest": 0.58}, "lowest_empty_level": {"over_the_film's_valence_edge_eV": 1.14, "share_on_the_guest": 0.62}, "atoms_within_3.6_Å_of_the_guest_xyz": "O 1.11 1.25 0.00; O 0.88 -1.51 0.50; O 0.28 -0.16 -1.82; O -1.91 -0.01 0.10; O -0.44 -0.24 2.05; Si 0.60 -1.54 2.12; Si -2.06 -0.30 1.72; Zr 2.10 0.96 -1.92; Si -0.69 -0.93 -2.89; O -2.10 -0.17 -2.74; O 2.82 -0.90 -1.88; O -0.73 -2.46 -2.42"}}}}, "charges_with_no_value": {"0": "In r²SCAN an electron lies in the film, away from the guest, in most or all of the cells."}, "doubts": ["Some of these results are doubtful; see the notes after them."], "notes_on_the_results": {"doubts": ["At charge +1 in cell 1, the charge may only just stay at the guest, as it didn't in the search's first look, which can have been at another site."]}, "run_times": ["the guest's starting places, by geometry alone, 2 runs: 7 s each on 4 vCPUs (AMD EPYC 9755).", "relaxations with a learned potential, and not DFT, 20 runs (109 atoms): 5 to 18 s each on one shared H100.", "relaxations at each charge, in r²SCAN at the searches' cutoff, in our DFT code, 2 runs (109 atoms): 242 to 281 s each on one H100.", "relaxations at each charge, in r²SCAN at the searches' cutoff, in our DFT code, 8 runs (109 atoms): 964 to 3,107 s each on 4 vCPUs (AMD EPYC 9755).", "relaxations of the film with the guest taken out, in r²SCAN at the searches' cutoff, in our DFT code, 5 runs (108 atoms): 265 to 495 s each on 4 vCPUs (AMD EPYC 9755).", "single points in r²SCAN, with the search for lower states, in our DFT code, 5 runs (108 atoms): 73 to 401 s each on 8 vCPUs (AMD EPYC 9755).", "single points in r²SCAN, then r²SCAN+rVV10, then PBEsol, with the search for lower states, in our DFT code, 10 runs (108 to 109 atoms): 109 to 305 s each on 8 vCPUs (AMD EPYC, AMD EPYC 9755).", "single points in HSE06, then DD-PBE0, with the search for lower states, in our DFT code, 2 runs (108 atoms): 16 to 18 s each on one H200.", "single points in HSE06, then DD-PBE0, with the search for lower states, in our DFT code, 8 runs (109 atoms): 29 to 60 s each on one H100.", "the free atom in r²SCAN, in our DFT code (1 atoms): 26 s on 8 vCPUs (AMD EPYC).", "the free atom in r²SCAN+rVV10, in our DFT code (1 atoms): 35 s on 8 vCPUs (AMD EPYC).", "the free atom in PBEsol, in our DFT code (1 atoms): 19 s on 8 vCPUs (AMD EPYC).", "the free atom in HSE06, in our DFT code (1 atoms): 29 s on 8 vCPUs (AMD EPYC).", "the free atom in DD-PBE0, in our DFT code (1 atoms): 37 s on 8 vCPUs (AMD EPYC 9755).", "the guest's own crystal, relaxed in r²SCAN, in our DFT code (2 atoms): 11 s on 8 vCPUs (AMD EPYC).", "the guest's own crystal, relaxed in r²SCAN+rVV10, in our DFT code (2 atoms): 11 s on 8 vCPUs (AMD EPYC).", "the guest's own crystal, relaxed in PBEsol, in our DFT code (2 atoms): 16 s on 8 vCPUs (AMD EPYC)."]}